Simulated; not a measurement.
{"formula": "Nb3TeI7", "space_group": "P6_3mc", "property": "band gap under pressure", "method": {"name": "r²SCAN+rVV10, from cells of slightly less and more volume with the shape and atoms relaxed, at 0 K", "program": "dft", "known_error": "In our tests of r²SCAN on nine mostly stiff crystals without moments, the gap's dE/d ln V was on average 1.0 eV from the measured one and its dE/dP 7 meV per GPa, though a soft crystal's error per GPa can be many times that."}, "notes": ["Its molecules, chains or layers are only weakly bound to one another, so the modulus, and any slope per GPa, is rough.", "The slopes leave out spin–orbit coupling, which can change them."], "caution": "Some of these results are doubtful; see the notes after them.", "structure": {"cell": {"a": 7.664, "c": 13.939}, "sites": [["Nb", "6c", 0.132, 0.868, 0], ["Te", "2a", 0, 0, 0.1482], ["I", "2b", "1/3", "2/3", 0.8937], ["I", "6c", 0.1691, 0.8309, 0.3685], ["I", "6c", 0.4985, 0.5015, 0.6114]], "relaxed_in": "r²SCAN+rVV10", "starting_structure": "a calculated one from the Materials Project"}, "values": {"gap_slope_with_pressure_meV_per_GPa": -4.1, "gap_slope_with_log_volume_eV": 0.1, "least_direct_gap_slope_with_log_volume_eV": 0.1, "hydrostatic_bulk_modulus_GPa": 24.6}, "ground_state": {"method": "r²SCAN+rVV10", "program": "dft", "energy_above_hull_meV_per_atom": 0, "band_gap_eV": 0.68, "band_gap_with_spin_orbit_eV": 0.61, "magnetic_order": "none"}, "notes_on_the_results": {"notes": ["With 2% less and more volume (steps of 0.02 in ln V), and the shape and atoms relaxed, the pressure changes by +0.54 and −0.45 GPa, which is a bulk modulus of 24.6 GPa. Each 1% of volume changes a by 0.17% and c by 0.65%.", "The r²SCAN+rVV10 gap changes by −2 meV when squeezed and by +2 meV when stretched, so dE/d ln V is 0.10 eV and dE/dP is −4.1 meV per GPa.", "The gap stays direct, so the least direct gap has nearly the same slope.", "A slope of under 1 eV in the volume is within the method's error, so even its sign is unsure.", "The remaining notes are on the crystal's structure and ground state.", "The ground state's band edges weren't searched for again with spin–orbit coupling, so its gap with that may be too wide.", "At its size, the gap in r²SCAN+rVV10 is typically 20 to 40% too narrow, by our tests, and can be under half the real one."]}, "run_times": {"this_property": ["r²SCAN+rVV10 relaxation in a fixed cell, 5 runs (22 atoms, 75 k-points): from 16 s (1 step) to 76 s (5 steps) on 16 vCPUs, summing to 2.9 min.", "r²SCAN+rVV10 single point with band energies, 3 runs (22 atoms, 48 k-points): from 34 s to 35 s (both of those: bands at 24 k-points) on 16 vCPUs (Intel Xeon), summing to 1.7 min.", "Together these used 74 vCPU-minutes."]}}